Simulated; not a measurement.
{"formula": "KNaFe2Br8", "space_group": "P-3", "property": "band gap", "method": {"name": "HSE06, without phonons or spin–orbit coupling", "program": "dft", "known_error": "In our tests on 44 magnetic insulators of 3d metals, HSE06 missed the measured gap, mostly an edge of absorption, by 0.7 eV on average, and was usually too wide."}, "notes": ["Whether the gap is direct is judged in the zone of the magnetic cell, which is twice as large as the crystal's primitive cell and folds its bands.", "Excitations within a partly filled d shell can absorb light far below this gap.", "The remaining notes are on the crystal's structure and ground state.", "r²SCAN+U+rVV10 can choose the wrong magnetic order, or give one to a crystal that really has none."], "caution": "The crystal's structure or ground state is in some doubt; see the notes after the results.", "values": {"band_gap_eV": 3.1, "gap_type": "indirect, but nearly direct", "least_direct_gap_eV": 3.13, "sizes_of_the_largest_moments_within_atomic_spheres_μB": {"Fe": 3.92, "Br": 0.15}}, "structure": {"cell": {"a": 6.713, "c": 9.742}, "sites": [["K", "1a", 0, 0, 0], ["Na", "1b", 0, 0, 0.5], ["Fe", "2d", "1/3", "2/3", 0.2435], ["Br", "2d", "1/3", "2/3", 0.0027], ["Br", "6g", -0.0051, 0.3349, 0.3145]], "relaxed_in": "r²SCAN+U+rVV10 (U = 2.5 eV on Fe)", "starting_structure": "a calculated one from the Alexandria database"}, "ground_state": {"method": "r²SCAN+U+rVV10", "program": "dft", "energy_above_hull_meV_per_atom": 24, "band_gap_eV": 2.29, "magnetic_order": "antiferromagnetic"}, "notes_on_the_results": {"notes": ["The remaining notes are on the crystal's structure and ground state.", "In its magnetic order, a distortion shifts atoms by up to 0.01 Å, which is averaged out in the structure that is given."]}, "run_times": {"this_property": ["HSE06 single point with band energies (24 atoms, 12 k-points, bands at 7 k-points, spin-polarised): 67 s on 32 vCPUs (Intel Xeon)."]}}